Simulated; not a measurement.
{"formula": "MoCl3", "space_group": "C2/m", "property": "electric field gradients and quadrupole couplings", "method": {"name": "r²SCAN+U+rVV10 (U = 2.7 eV on Mo)", "program": "dft", "known_error": "In our tests on 74 crystals, none a known magnet or with a U, 83 quadrupole couplings lay typically 10% from the measured ones, but small ones can be far off, and in four salts with nearly degenerate d orbitals Fe's Mössbauer splittings were mostly 1.6 to 3 times too large."}, "notes": ["The gradients are for atoms at rest. Vzz is the tensor's principal value of largest size. A coupling is the size of eQVzz/h, for the isotope's tabulated quadrupole moment Q (Stone, IAEA, INDC(NDS)-0833, 2021). A site's number counts its element's sites in the structure's order.", "The gradients are those of the magnetic state, whose order, uneven filling of the orbitals or slight distortion can give a site a gradient or an asymmetry that the structure's symmetry forbids. Where it makes a site's atoms differ, the largest is given. An NQR line leaves out the hyperfine field of that order, which would split it.", "The remaining notes are on the crystal's structure and ground state.", "r²SCAN+U+rVV10 can choose the wrong magnetic order, or give one to a crystal that really has none."], "caution": "The crystal's structure or ground state is in some doubt; see the notes after the results.", "structure": {"cell": {"a": 6.196, "b": 10.726, "c": 6.207, "beta": 109.05}, "sites": [["Mo", "4g", 0, 0.1664, 0], ["Cl", "4i", 0.2338, 0, 0.2421], ["Cl", "8j", 0.2503, 0.328, 0.2399]], "relaxed_in": "r²SCAN+U+rVV10 (U = 2.7 eV on Mo)", "starting_structure": "a calculated one from the Materials Project"}, "values": {"sites": {"Mo": {"Vzz_1e21_V_per_m2": -0.088, "asymmetry": 0.35, "isotope": "95Mo", "quadrupole_coupling_size_MHz": 0.047, "highest_NQR_line_MHz": 0.014}, "Cl1": {"Vzz_1e21_V_per_m2": -12.3, "asymmetry": 0.3, "Vzz_axis": "at 90° to its shortest bond (to Mo)", "isotope": "35Cl", "quadrupole_coupling_size_MHz": 24.3, "highest_NQR_line_MHz": 12.4}, "Cl2": {"Vzz_1e21_V_per_m2": -12.3, "asymmetry": 0.32, "Vzz_axis": "at 90° to its shortest bond (to Mo)", "isotope": "35Cl", "quadrupole_coupling_size_MHz": 24.3, "highest_NQR_line_MHz": 12.4}}}, "ground_state": {"method": "r²SCAN+U+rVV10", "program": "dft", "energy_above_hull_meV_per_atom": 0, "magnetic_order": "antiferromagnetic"}, "notes_on_the_results": {"notes": ["By Löwdin's projections, Cl1's p orbital along the axis of Vzz holds 1.93 electrons, and the two across it 1.73 each on average; Cl2's p orbital along the axis of Vzz holds 1.93 electrons, and the two across it 1.73 each on average. These counts move charge from anions to cations, so they compare only between sites with like neighbours, and to about 0.03 electron. In our tests an imbalance of under 0.2 electron followed the gradient poorly.", "The remaining notes are on the crystal's structure and ground state.", "A U works against bonds between atoms of Mo or W, and favours moments in their place. In this crystal, atoms of Mo or W have moments, and their polyhedra share edges or faces. Not all such neighbours really bond. But if these do, their moments, their couplings and the gap may be false, and a form with shorter bonds may be more stable.", "The gap in r²SCAN+U+rVV10 may be too narrow, but a U on Mo or W can also open a gap in a crystal that is really a metal."]}, "run_times": {"this_property": ["r²SCAN+U+rVV10 single point with electric field gradients (8 atoms, 6×6×6 k-mesh, spin-polarised): 21 s on 16 vCPUs (AMD EPYC).", "r²SCAN+U+rVV10 single point (8 atoms, 6×6×6 k-mesh, spin-polarised): 27 s on 16 vCPUs (AMD EPYC).", "Together these used 13 vCPU-minutes."]}}